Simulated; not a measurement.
{"formula": "RhPt8Ga6", "space_group": "R-3", "property": "electric field gradients and quadrupole couplings", "method": {"name": "r²SCAN", "program": "dft", "known_error": "These runs use's own PAW data, which differ from the ground state's."}, "notes": ["The gradients are for atoms at rest. Vzz is the tensor's principal value of largest size. A coupling is the size of eQVzz/h, for the isotope's tabulated quadrupole moment Q (Stone, IAEA, INDC(NDS)-0833, 2021). A site's number counts its element's sites in the structure's order.", "Spin–orbit coupling is left out, which can move the gradients at and beside Pt. In our tests it moved some heavy elements' by next to nothing, and Bi's in Bi₂Se₃ by over half."], "caution": "Some of these results are doubtful; see the notes after them.", "values": {"sites": {"Rh": {"Vzz_1e21_V_per_m2": -2.1, "asymmetry": 0.0}, "Pt1": {"Vzz_1e21_V_per_m2": -2.47, "asymmetry": 0.0, "Vzz_axis": "along c"}, "Pt2": {"Vzz_1e21_V_per_m2": 1.71, "asymmetry": 0.89, "Vzz_axis": "at 46° to its shortest bond (to Ga)"}, "Ga": {"Vzz_1e21_V_per_m2": 2.05, "asymmetry": 0.33, "isotope": "69Ga", "quadrupole_coupling_size_MHz": 8.49, "highest_NQR_line_MHz": 4.33}}}, "structure": {"cell": {"a": 7.234, "c": 15.627}, "sites": [["Rh", "3a", 0, 0, 0], ["Pt", "6c", 0, 0, 0.333], ["Pt", "18f", -0.0001, 0.3376, 0.891], ["Ga", "18f", 0, 0.6728, 0.9364]], "relaxed_in": "r²SCAN", "starting_structure": "a calculated one from the Alexandria database"}, "ground_state": {"method": "r²SCAN", "program": "dft", "energy_above_hull_meV_per_atom": 58, "magnetic_order": "none"}, "notes_on_the_results": {"notes": ["At Pt1, a coarser mesh of k-points changes the gradient by 13%.", "At Pt2, a coarser mesh of k-points changes the gradient by 14%.", "By Löwdin's projections in the DFT code, Pt1's d orbitals hold 9.04 electrons, and dxy + dx²−y² − (dxz + dyz)/2 − dz² is −0.11, with z along the axis of Vzz; Pt2's d orbitals hold 9.01 electrons, and dxy + dx²−y² − (dxz + dyz)/2 − dz² is −0.01, with z along the axis of Vzz. These counts move charge from anions to cations, so they compare only between sites with like neighbours, and to about 0.03 electron. A positive imbalance makes Vzz more positive, but uneven p orbitals, which aren't counted, often outweigh it.", "The gradient at Pt1 and Pt2 is what is left of large parts that cancel.", "At Rh and Ga, a coarser mesh of k-points may change the gradient by up to a quarter, or by 0.04 × 10²¹ V/m² where it is small.", "We haven't compared a gradient at Pt1 and Pt2 with measurement, so the known error doesn't cover it.", "Where the asymmetry is near 1, Vzz's sign and axis say little."]}, "run_times": {"this_property": ["r²SCAN single point with electric field gradients (15 atoms, 784 k-points): 1.8 min on 4 vCPUs (Intel Xeon).", "r²SCAN single point with electric field gradients on a coarser k-mesh as a check (15 atoms, 448 k-points): 59 s on 4 vCPUs (Intel Xeon).", "r²SCAN single point (15 atoms, 448 k-points): 22 s on 16 vCPUs (Intel Xeon).", "Together these used 17 vCPU-minutes."]}}